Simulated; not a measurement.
{"formula": "CuInSn", "space_group": "P2_1/m", "property": "relaxed structure and formation energy", "method": {"name": "r²SCAN", "program": "dft", "known_error": "On alloys and other crystals with few anions or none in our tests, it missed measured formation enthalpies by 0.05 eV per atom and volumes by 1.5% on average. Its competing phases and elements may have used any of our builds. Put on one zero, their energies agreed within 0.13 meV per atom in nine of ten, but about one magnetic run in fifty ended in another state."}, "notes": ["A learned potential took the relaxation's first steps, and DFT finished it. No distortion of lower symmetry was looked for, except any that an order of spins or orbitals brings, so the crystal may be unstable against one.", "The values with spin–orbit coupling rest on a further run, with no atom moved. All the others leave it out.", "The hull is built from a list of measured and predicted phases of these elements, in the same method. Most of those were relaxed by a learned potential and then loosely by DFT, which in a few left the potential's cell as it was.", "In our tests the cohesive energies of 22 transition metals missed by 0.4 eV per atom on average, and a compound carries its elements' errors in proportion.", "The states at the Fermi level are averaged over about 0.1 eV.", "The formation energy is relative to fcc Cu, tetragonal In and grey Sn.", "r²SCAN puts grey tin, the reference for Sn, about 0.1 eV per atom too far below white tin, the metal (against the real difference in Mehl et al., arXiv:2010.07168). So a metal's formation energy can be about 0.1 eV too high for each Sn atom, as our fit to measured intermetallics also finds, with a wide scatter. That changes its energy above the hull only where elemental Sn is a competing phase."], "caution": "Some of these results are doubtful; see the notes after them.", "structure": {"cell": {"a": 4.905, "b": 4.169, "c": 6.38, "beta": 96.63}, "sites": [["Cu", "2e", 0.1532, 0.25, 0.0303], ["In", "2e", 0.7957, 0.25, 0.6752], ["Sn", "2e", 0.6744, 0.25, 0.2122]], "relaxed_in": "r²SCAN", "before_relaxation": {"source": "a calculated one from the Alexandria database", "space_group": "P2_1/m", "cell": {"a": 5.028, "b": 4.184, "c": 6.482, "beta": 96.84}, "sites": [["Cu", "2e", 0.149, 0.25, 0.0313], ["In", "2e", 0.7998, 0.25, 0.6651], ["Sn", "2e", 0.6669, 0.25, 0.1981]]}}, "values": {"formation_energy_eV_per_atom": 0.032, "energy_above_hull_meV_per_atom": 73, "cohesive_energy_eV_per_atom": 3.15, "band_gap_eV": 0.0, "states_at_fermi_level_per_eV_per_atom": 0.28, "unenhanced_sommerfeld_coefficient_mJ_per_K2_per_mol_of_atoms": 0.67, "density_g_per_cm3": 7.61, "volume_Å3_per_atom": 21.6, "magnetic_order": "none", "formation_energy_with_spin_orbit_eV_per_atom": 0.034, "band_gap_with_spin_orbit_eV": 0.0, "states_at_fermi_level_with_spin_orbit_per_eV_per_atom": 0.28, "dimensions_of_bonding": 3, "is_polar": false, "nearest_neighbours_Å": {"Cu–Cu": 2.57, "Cu–Sn": 2.68, "Cu–In": 2.7}, "neighbours": {"Cu": "2 Cu at 2.57 Å, 4 Sn (1 at 2.68, 1 at 2.74 and 2 at 2.79 Å) and 3 In (1 at 2.70 and 2 at 2.80 Å)", "In": "3 Cu (1 at 2.70 and 2 at 2.80 Å) and 5 Sn (1 at 2.94, 2 at 3.25 and 2 at 3.34 Å)", "Sn": "4 Cu (1 at 2.68, 1 at 2.74 and 2 at 2.79 Å) and 5 In (1 at 2.94, 2 at 3.25 and 2 at 3.34 Å)"}, "shortest_distances_of_other_pairs_Å": {"Sn–Sn": 3.68, "In–In": 3.79}, "lowest_mixture_of_other_formulas": [{"formula": "CuIn", "space_group": "P6/mmm", "share_of_atoms": 0.667, "formation_energy_eV_per_atom": -0.061, "structure_is_from": "Alexandria"}, {"formula": "Sn", "share_of_atoms": 0.333}], "energy_above_that_mixture_meV_per_atom": 73}, "notes_on_the_results": {"notes": ["Another structure of this formula, one from Alexandria in space group F-43m, lies 47 meV per atom below the crystal. That structure has a formation energy of −0.015 eV per atom and 21.3 Å³ per atom, and is listed with 3 atoms in its primitive cell. On its own mesh of k-points, that structure's gap is zero in r²SCAN.", "No lower state came from starting with parallel spins."]}, "run_times": {"relaxation_and_ground_state": ["The learned potential PET-MAD, first guess at the structure, which DFT may not use (6 atoms): 13 s on 4 vCPUs (AMD EPYC).", "r²SCAN single point, 5 runs (6 atoms): from 16 s (72 k-points, spin-polarised) to 39 s (700 k-points) on 4 vCPUs (Intel Xeon), summing to 2.1 min.", "r²SCAN relaxation, 2 runs (6 atoms): 14 s (700 k-points, 5 steps) and 21 s (288 k-points, 8 steps) on 16 vCPUs (Intel Xeon).", "r²SCAN single point with band energies (6 atoms, 336 k-points, bands at 452 k-points): 18 s on 16 vCPUs (Intel Xeon).", "r²SCAN single point with density of states (6 atoms, 144 k-points, 1,152-point k-mesh for the density of states): 7 s on 16 vCPUs (Intel Xeon).", "r²SCAN+SOC single point with density of states (6 atoms, 144 k-points, 1,152-point k-mesh for the density of states): 62 s on 16 vCPUs (Intel Xeon).", "Together these used 42 vCPU-minutes."]}}